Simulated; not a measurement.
{"formula": "LaMgAu2Ga", "space_group": "I-4m2", "property": "electric field gradients and quadrupole couplings", "method": {"name": "r²SCAN", "program": "dft", "known_error": "These runs use's own PAW data, which differ from the ground state's."}, "notes": ["The gradients are for atoms at rest. Vzz is the tensor's principal value of largest size. A coupling is the size of eQVzz/h, for the isotope's tabulated quadrupole moment Q (Stone, IAEA, INDC(NDS)-0833, 2021).", "Spin–orbit coupling is left out, which can move the gradients at and beside Au. In our tests it moved some heavy elements' by next to nothing, and Bi's in Bi₂Se₃ by over half."], "caution": "Some of these results are doubtful; see the notes after them.", "values": {"sites": {"La": {"Vzz_1e21_V_per_m2": 9.56, "asymmetry": 0.0, "isotope": "139La", "quadrupole_coupling_size_MHz": 47.6, "highest_NQR_line_MHz": 10.2}, "Mg": {"Vzz_1e21_V_per_m2": -0.97, "asymmetry": 0.0, "isotope": "25Mg", "quadrupole_coupling_size_MHz": 4.67, "highest_NQR_line_MHz": 1.4}, "Au": {"Vzz_1e21_V_per_m2": 13.2, "asymmetry": 0.99, "isotope": "197Au", "quadrupole_coupling_size_MHz": 175, "highest_NQR_line_MHz": 101}, "Ga": {"Vzz_1e21_V_per_m2": -2.84, "asymmetry": 0.0, "isotope": "69Ga", "quadrupole_coupling_size_MHz": 11.7, "highest_NQR_line_MHz": 5.87}}}, "structure": {"cell": {"a": 4.226, "c": 12.279}, "sites": [["La", "2a", 0, 0, 0], ["Mg", "2c", 0, 0.5, 0.25], ["Au", "4e", 0, 0, 0.3861], ["Ga", "2d", 0, 0.5, 0.75]], "relaxed_in": "r²SCAN", "starting_structure": "a calculated one from the Alexandria database"}, "ground_state": {"method": "r²SCAN", "program": "dft", "energy_above_hull_meV_per_atom": 63, "magnetic_order": "none"}, "notes_on_the_results": {"notes": ["By Löwdin's projections in the DFT code, Au's d orbitals hold 9.63 electrons, and dxy + dx²−y² − (dxz + dyz)/2 − dz² is −0.02, with z along the axis of Vzz. These counts move charge from anions to cations, so they compare only between sites with like neighbours, and to about 0.03 electron. A positive imbalance makes Vzz more positive, but uneven p orbitals, which aren't counted, often outweigh it.", "The gradient at Au is less sure than the known error says. Those of linear gold(I) were 11 to 38% too small, and those of square-planar gold(III) up to 1.9 mm/s off, most of all where the measured one is near zero.", "At La, Mg and Ga, a coarser mesh of k-points may change the gradient by up to a quarter, or by 0.04 × 10²¹ V/m² where it is small.", "Where the asymmetry is near 1, Vzz's sign and axis say little."]}, "run_times": {"this_property": ["r²SCAN single point with electric field gradients (5 atoms, 4,000 k-points): 2.6 min on 4 vCPUs (Intel Xeon).", "r²SCAN single point with electric field gradients on a coarser k-mesh as a check (5 atoms, 1,728 k-points): 25 s on 4 vCPUs (Intel Xeon).", "r²SCAN single point (5 atoms, 800 k-points): 25 s on 4 vCPUs (Intel Xeon).", "Together these used 14 vCPU-minutes."]}}